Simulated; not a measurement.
{"formula": "V3S4", "space_group": "C2/m", "property": "altermagnetism and spin splitting", "method": {"name": "r²SCAN", "program": "dft", "known_error": "Its classing of a given order agreed with a second analysis for all 137 antiferromagnets in our tests, so it is as sure as the calculated order and structure."}, "notes": ["These values belong to the calculated collinear order, which may well not be the real one, and another order would have others.", "The remaining notes are on the crystal's structure and ground state.", "r²SCAN can give a metal moments that are too large, or that the real one lacks, and can choose the wrong order.", "r²SCAN's large moments on V made several metals' volumes over 5% too large in our tests."], "caution": "The crystal's structure or ground state is in some doubt; see the notes after the results.", "values": {"is_altermagnet": false, "largest_spin_moment_within_a_sphere_μB": 1.84}, "structure": {"cell": {"a": 12.697, "b": 3.401, "c": 6.013, "beta": 116.42}, "sites": [["V", "2a", 0, 0, 0], ["V", "4i", 0.2596, 0, 0.2921], ["S", "4i", 0.1165, 0, 0.4458], ["S", "4i", 0.3645, 0, 0.0232]], "relaxed_in": "r²SCAN", "starting_structure": "a measured one from the Crystallography Open Database"}, "ground_state": {"method": "r²SCAN", "program": "dft", "energy_above_hull_meV_per_atom": 0, "magnetic_order": "antiferromagnetic"}, "notes_on_the_results": {"notes": ["In the calculated order, spins are parallel out to 2.97 Å, and opposed in half of the V2–V2 pairs at 3.12 Å and in all of the V1–V1 pairs at 3.40 Å. An element's sites are numbered as they come in the structure. The real crystal's pattern can be another.", "It isn't an altermagnet, since a translation takes one spin's atoms to the other's, which makes the two spins' bands the same at every k-point. None of the orders that were searched is one.", "The remaining notes are on the crystal's structure and ground state.", "Its volume ends 6% larger than in the measured structure from which it began, which is beyond the usual error.", "In its magnetic order, a distortion strains the crystal by up to 1.0% and shifts atoms by up to 0.02 Å, which is averaged out in the structure that is given.", "The ground state's bands, in r²SCAN, touch or overlap only slightly, and that functional can close a real gap."]}}